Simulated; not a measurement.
{"formula": "CaPtAgAl5", "space_group": "Imm2", "property": "optical response and colour of a metal", "method": {"name": "r²SCAN", "program": "dft", "known_error": "In our tests on 21 metals, its reflectance near 633 nm missed the measured one by 4 percentage points in the median, but by 19 to 28 in copper, TiN and AuAl₂, and in an earlier test by 38 in VN."}, "notes": ["The spectrum is that of independent particles, without local fields or spin–orbit coupling. The free electrons' damping isn't calculated, but taken as 0.1 eV. The transitions between bands are smeared by 0.1 eV, and their lifetimes, which would smooth peaks and dips, are left out.", "A reflectance is a flat surface's at normal incidence, and the colour is that of its mirror reflection in daylight. They and ε are means over polarisations. The film is free-standing and has that mean ε, and the sunlight is AM1.5G. The sphere is far smaller than the wavelength, and a value for a range is a mean over photon energy. The dip is the lowest clear local minimum from 390 to 750 nm, and its place is only rough.", "The lowest plasmon is taken as the first energy at which ε₁ rises through zero with an ε₂ under 2, or under 5 if that zero is sharp. The strongest peak of energy loss can lie far higher. Over 8 eV ε₁ often grazes zero, so the plasmon can be many eV wide, and another zero could have counted. Its energy hasn't been tested against measurement."], "values": {"unscreened_plasma_energy_of_free_electrons_eV": 5.25, "least_unscreened_plasma_energy_over_polarisations_eV": 5.02, "polarisation_of_plasmon_and_onset": "along a", "lowest_plasmon_eV": 14.71, "interband_onset_eV": null, "reflectance_percent": {"450 nm": 61, "550 nm": 59, "633 nm": 56, "650 nm": 56}, "permittivity_at_633_nm": {"ε1": 0.76, "ε2": 23}, "dip_in_reflectance": {"wavelength_nm": 610, "reflectance_percent": 55}, "interband_ε2": {"0.5 eV": 32, "0.75 eV": 30, "1 eV": 34, "1.25 eV": 29, "1.5 eV": 24, "2 eV": 23, "3 eV": 16, "5 eV": 4.7}, "colour_CIELAB": {"L*": 81, "a*": -3, "b*": -3, "C*": 4}, "sunlight_absorbed_by_an_opaque_piece_percent": 38, "daylight_through_a_10_nm_film_percent": 17, "width_of_hyperbolic_range_eV": 0.0, "absorption_of_a_small_sphere_in_water_um2_per_um3": {"400 to 700 nm": 12, "700 to 1350 nm": 5.2}, "mean_interband_ε2_from_800_to_2500_nm": 30}, "structure": {"cell": {"a": 4.041, "b": 7.476, "c": 9.853}, "sites": [["Ca", "2a", 0, 0, 0], ["Pt", "2b", 0, 0.5, 0.2503], ["Ag", "2b", 0, 0.5, 0.7497], ["Al", "2b", 0, 0.5, 1.0036], ["Al", "4d", 0, 0.1948, 0.3602], ["Al", "4d", 0, 0.1812, 0.6565]], "relaxed_in": "r²SCAN", "starting_structure": "a guess, made by putting other elements into a known structure and scaling its cell"}, "ground_state": {"method": "r²SCAN", "program": "dft", "energy_above_hull_meV_per_atom": 57, "magnetic_order": "none"}, "notes_on_the_results": {"notes": ["The free electrons' plasma energy is 5.25 eV (5.7 along a, 5.0 along b and 5.0 along c). The plasmon is given for light polarised along a, where the crystal conducts best. With the transitions between bands, the lowest plasmon lies at 14.71 eV, where that polarisation's ε₁ rises through zero and ε₂, with the free electrons' part, is 0.60.", "Up to 8 eV, the mean ε₂ of the transitions between bands has a local peak of 35 at 0.9 eV. For light polarised along a, the ε₂ of the transitions between bands is already over 1 at 0.3 eV, the lowest energy that is looked at, so no onset is given. A clear window, in which it stays under 1 just above the plasmon, is looked for only where the plasmon lies under 5 eV.", "At 633 nm, by axis, ε is −0.93 + 22i along a, 3.9 + 23i along b and −0.66 + 24i along c. Depending on the polarisation, it reflects 56% along a, 53% along b and 57% along c, a contrast of 4 points.", "The absorption of a small sphere of it in water has no strong, clear peak between 0.5 and 5 eV, but rises to 106 μm² per μm³ by 5 eV. The sphere's plasmon needs ε₁ near −3.5 and a small ε₂.", "From 1.48 eV to 2.27 eV, ε₁ is negative for one polarisation and positive for another. But to count as hyperbolic it has to be larger in size than ε₂ in both, and no such range is 0.05 eV wide. Within that stretch it comes nearest at 1.68 eV, where ε is −3.6 + 22i along a, 3.2 + 24i along b and −1.8 + 22i along c."]}, "run_times": {"this_property": ["r²SCAN single point with independent-particle optics (8 atoms, 432 k-points, 216-point k-mesh for the optics, 86 bands, k·p interpolation between the k-points): 64 s on 4 vCPUs (AMD EPYC)."]}}